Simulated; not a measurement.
{"formula": "Sr2AgCuF8", "space_group": "P-1", "property": "effective masses", "method": {"name": "r²SCAN without spin–orbit coupling or phonons, as the bare bands' conductivity masses, averaged over each edge's carriers at 300 K", "program": "The DFT code and BoltzTraP2 26.3.1", "known_error": "We have no test on magnets or on bands as narrow as its electrons' and holes', whose masses depend strongly on the functional, and whose real carriers often hop as small polarons."}, "notes": ["A carrier's mass is the harmonic mean over directions.", "The distance to the next band is the least at one k-point, among the states within 0.1 eV of the edge.", "A density-of-states mass is that of one band with both spins which would hold as many carriers.", "The moments are held in their order, which a real crystal may have lost at 300 K. Another order, even of nearly the same energy, can halve or double a heavy mass.", "Values are capped at 50 mₑ. A heavier mass is only rough, and the interpolation's noise can make it far too light.", "Coordinates of k are in the reciprocal axes of the conventional cell.", "The remaining notes are on the crystal's structure and ground state.", "r²SCAN can choose the wrong magnetic order, or give one to a crystal that really has none."], "caution": "Some of these results are doubtful; see the notes after them.", "structure": {"cell": {"a": 4.128, "b": 5.453, "c": 8.238, "alpha": 81.37, "beta": 88.15, "gamma": 81.19}, "sites": [["Ag", "1a", 0, 0, 0], ["Sr", "2i", 0.4961, 0.489, 0.2549], ["Cu", "1b", 0, 0, 0.5], ["F", "2i", 0.058, 0.2584, 0.7889], ["F", "2i", 0.0587, 0.2165, 0.3031], ["F", "2i", 0.3839, 0.7694, 0.469], ["F", "2i", 0.4347, 0.7571, 0.9736]], "relaxed_in": "r²SCAN", "starting_structure": "a calculated one from the Alexandria database"}, "values": {"electron_mass_mₑ": 23, "electron_masses_by_direction_mₑ": {"along [1−10]": 8.3, "at 16° from [110]": "over 50", "at 5° from the normal to the ab plane": "over 50"}, "electron_density_of_states_mass_mₑ": 15, "effective_density_of_conduction_states_at_300_K_per_cm3": 1.5e+21, "conduction_bottom_at": "near k = (0.24, 0.29, 0.51)", "distance_to_the_next_conduction_band_of_its_spin_eV": 3.51, "distance_to_the_conduction_bottom_of_the_other_spin_eV": 1.09, "hole_mass_mₑ": 19, "hole_masses_by_direction_mₑ": {"at 6° from [1−10]": 10, "at 9° from the normal to the ab plane": 21, "at 18° from [110]": "over 50"}, "hole_density_of_states_mass_mₑ": 9.9, "effective_density_of_valence_states_at_300_K_per_cm3": 7.8e+20, "valence_top_at": "zone-boundary point k = (0.5, 0, 0)", "distance_to_the_next_valence_band_of_its_spin_eV": 0.04, "distance_to_the_valence_top_of_the_other_spin_eV": 0.11}, "ground_state": {"method": "r²SCAN", "program": "dft", "energy_above_hull_meV_per_atom": 32, "magnetic_order": "ferrimagnetic", "kind_of_order_is_decided_in_this_method": false}, "notes_on_the_results": {"notes": ["Electrons, whose edge lies at a point near k = (0.24, 0.29, 0.51): 8.33 mₑ along [1−10], 130 at 16° from [110] and 540 at 5° from the normal to the ab plane, with a harmonic mean of 23.2. Their density-of-states mass, that of one band with both spins which would hold as many carriers as all their valleys do, is 15.2 mₑ. At the edge's own wavevector, the next band of its spin lies 5.11 eV higher. Among the states within 0.1 eV of the edge, that vertical distance falls to about 3.51 eV. The other spin's edge lies about 1.09 eV higher.", "Holes, whose edge lies at the zone-boundary point k = (0.5, 0, 0): 10.4 mₑ at 6° from [1−10], 21.1 at 9° from the normal to the ab plane and 72 at 18° from [110], with a harmonic mean of 19.1. Their density-of-states mass, that of one band with both spins which would hold as many carriers as all their valleys do, is 9.87 mₑ. At the edge's own wavevector, the next band of its spin lies 0.18 eV lower. Among the states within 0.1 eV of the edge, that vertical distance falls to about 0.04 eV. The other spin's edge lies about 0.11 eV lower.", "HSE06 puts the conduction bottom at zone-boundary point k = (0.5, 0.5, 0.5), so the electrons' masses may differ from these.", "HSE06 puts the valence top at zone-boundary point k = (0.5, 0, 0.5), so the holes' masses may differ from these.", "The gap of these bands, 1.31 eV, is well under HSE06's, 3.08, but HSE06 can overstate the gaps of such compounds, so either may be the nearer.", "The remaining notes are on the crystal's structure and ground state.", "The magnetic order is undecided, since the lowest states are too close to rank with confidence.", "Without a U, the gap in r²SCAN of a compound with moments on an open d shell can be several times too narrow."]}, "run_times": {"this_property": ["r²SCAN single point with band energies, 5 runs (12 atoms, 224 k-points, spin-polarised): from 22 s (bands at 199 k-points) to 48 s (bands at 320 k-points) on 16 vCPUs (AMD EPYC), summing to 2.6 min.", "BoltzTraP2, band interpolation and Boltzmann transport (12 atoms, 6 bands, 321 irreducible k-points): 4 s on 4 vCPUs (AMD EPYC).", "Together these used 43 vCPU-minutes."]}}